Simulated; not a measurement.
{"formula": "La6Ge2SeS3", "space_group": "C2/m", "property": "orbital make-up of the electronic states", "method": {"name": "r²SCAN+rVV10, with Löwdin's projections of the states", "program": "our DFT code", "known_error": "In our tests on 61 crystals, our DFT code and VASP agreed within 0.05 eV on a centre and 1 point on a share nine times in ten, but another choice of orbitals often changes a share by 10 to 60% of itself, and typically moves a centre by 0.1 eV, or by 0.3 for an early metal's d and 0.7 for a metal's p."}, "notes": ["Our DFT code projects the states on free atoms' orbitals, made orthogonal by Löwdin's method, and our own script averages over energy, so counts and shares are approximate.", "A shell's centre is the mean energy of the middle 80% of its filled states, over all its element's atoms, and its marks are the means around their 10% and 90% points. Its count includes its share of the bonds, so a formally empty shell has one too.", "Energies are from the Fermi level, and states are counted down to −12 eV, or −17 for La 5d, Ge 4s, Ge 4p, Se 4p and S 3p. A shell may have gaps between its marks, so its centre is a mean and needn't be a level. Weight in a distant band can pull a mark far out, and the centre too.", "Densities of states are of both spins, and are converged to about 5%, except beside narrow peaks and in dips. Those at the Fermi level are averaged over about 0.1 eV, so beside a steep edge they take in its tail.", "The rest of the states lies in shells that aren't named, such as most elements' outer s, or in no orbital, as between the atoms. Most metals' empty p shells aren't projected on, so their neighbours' counts and shares take in part of that weight.", "The d shell of La is wide enough to take in part of the neighbours' states, so its weight in the filled states and at the Fermi level can be too high.", "The f shell of La is empty in the free atom, so its count is mixed in from other states, and its weight in the filled states and at the Fermi level depends much on the projection.", "These states are calculated without spin–orbit coupling, which would split Se 4p."], "structure": {"cell": {"a": 18.586, "b": 4.296, "c": 8.525, "beta": 102.57}, "sites": [["La", "4i", 0.1668, 0, 0.5835], ["La", "4i", 0.1692, 0, 0.0858], ["La", "4i", 0.499, 0, 0.7419], ["Ge", "4i", 0.3353, 0, 0.6705], ["Se", "2a", 0, 0, 0], ["S", "2c", 0, 0, 0.5], ["S", "4i", 0.3346, 0, 0.1656]], "relaxed_in": "r²SCAN+rVV10", "starting_structure": "a calculated one from the Alexandria database"}, "values": {"filled_shells": {"La 5d": {"electrons_per_atom": 2.0, "centre_eV": null, "lower_mark_eV": null, "upper_mark_eV": -0.6}, "La 4f": {"electrons_per_atom": 0.2, "centre_eV": -2.12, "lower_mark_eV": -4.6, "upper_mark_eV": -0.3}, "Ge 4s": {"electrons_per_atom": 1.3, "centre_eV": -7.56, "lower_mark_eV": -7.7, "upper_mark_eV": -6.9}, "Ge 4p": {"electrons_per_atom": 3.0, "centre_eV": -1.29, "lower_mark_eV": -1.9, "upper_mark_eV": -0.8}, "Se 4p": {"electrons_per_atom": 4.5, "centre_eV": -4.08, "lower_mark_eV": -4.9, "upper_mark_eV": -3.6}, "S 3p": {"electrons_per_atom": 4.6, "centre_eV": -4.28, "lower_mark_eV": -4.8, "upper_mark_eV": -3.6}}, "states_at_the_fermi_level_per_eV_per_atom": 0.34, "mean_states_per_eV_per_atom_in_ranges_from_the_fermi_level": {"−1.5 to 0 eV": 0.61, "−0.3 to 0 eV": 0.3, "0 to 0.3 eV": 0.37, "0 to 1.5 eV": 0.67}, "shares_at_the_fermi_level_percent": {"La 5d": 71, "La 4f": 12, "Ge 4p": 8, "S 3p": 3, "Se 4p": 1, "the rest": 4}, "states_at_the_fermi_level_per_eV_per_atom_of_its_element": {"La 5d": 0.49, "La 4f": 0.081, "Ge 4s": 0.001, "Ge 4p": 0.16, "Se 4p": 0.05, "S 3p": 0.047}}, "ground_state": {"method": "r²SCAN+rVV10", "program": "our DFT code", "energy_above_hull_meV_per_atom": 24, "magnetic_order": "none"}, "notes_on_the_results": {"notes": ["Part of La 5d lies far down, among the s bands, which pull its lower mark down to −8.2 eV, and can pull its centre too, which comes out at −2.80 eV, so neither is given as a value.", "Within 1.5 eV of the Fermi level the density of states, per eV and atom and averaged over about 0.1 eV, is highest (1.36) at −1.30 eV. It stays above half of that from −1.73 to −0.93 eV, which reaches beyond those 1.5 eV. Within 1.5 eV of the Fermi level it is lowest (0.17) at −0.60 eV."]}, "run_times": {"this_property": ["Our DFT code, r²SCAN+rVV10 single point with density of states (12 atoms, 405 k-points, 2,048-point k-mesh for the density of states): 2.2 min on 16 vCPUs (AMD EPYC)."]}}